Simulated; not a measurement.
{"formula": "NbB", "space_group": "Cmcm", "property": "barrier to an atom's migration", "of": {"atom": "B", "mechanism": "vacancy", "path": "the easiest"}, "method": {"name": "r²SCAN in a supercell, on paths from nudged elastic bands in the learned potential PET-MAD", "program": "The DFT code, with UPET 0.3.1 and ASE 3.30 for the paths"}, "notes": ["The barrier is the least energy, above the lowest form of one isolated vacancy, at which the hops that were found join into an endless path. The energy to make the vacancy, its binding to other defects, and zero-point motion are left out.", "The supercell has 48 atoms and repeats every 8.7 Å, with the crystal's lattice held. The vacancy is neutral, since the crystal is a metal.", "The potential's own values and the size corrections come from structures that the learned potential PET-MAD relaxed and DFT didn't. The potential was trained on r²SCAN.", "Each energy has its own size correction, for the strain between the defect and its periodic copies, which the potential finds in a cell of 288 atoms.", "Fixed settings of the search for hops, unless a run says otherwise: BFGS relaxes the defect's forms to 0.015 eV/Å or for 150 steps, whichever comes first. A band starts with 5 to 9 images between its ends, and has springs of 1 eV/Å² and the improved tangent. FIRE moves it to 0.3 eV/Å or for 25 steps, and then, with its top image climbing and looser limits for the others, to 0.04 eV/Å or for 80 steps. A band that passes a resting place is split there. A top image that hasn't settled is then moved on its own, by BFGS. A hop is given up if its ends relax to other places, if over 0.12 eV/Å is left on its top image, or if an atom jumps over 2.2 Å between images. In a larger cell BFGS relaxes each form and saddle to 0.01 eV/Å or for 110 steps, with a saddle kept from moving along its band. Any band still running 120 minutes into the search is stopped, and so is any relaxation at 180 minutes.", "Fixed settings of DFT's correction of a hop: it takes up to 10 quasi-Newton steps, which start from the potential's force constants and move no atom over 0.2 Å. They end once the next is predicted to change the energy by under 0.02 eV, or 0.06 after the last that is allowed, and that change is added. A saddle whose first forces reach 0.15 eV/Å (rms) is also tested by a step off it."], "caution": "Some of these results are doubtful; see the notes after them.", "values": {"barrier_eV": 1.61, "path_crosses_the_crystal": "along c", "hops_calculated_in_DFT": [{"between": "two B sites", "length_Å": 1.88, "direction": "in the bc plane", "saddle_above_the_lowest_form_eV": 1.61}], "neighbours_of_the_moving_atom": {"at_the_limiting_saddle": "4 Nb at 2.26 Å and 2 B at 2.45 Å", "nearest_other_atom_there": "Nb at 3.16 Å", "nearest_Nb_there_had_they_not_moved": "2.23 Å", "nearest_Nb_when_it_is_on_its_lattice_site": "7 at 2.41 to 2.59 Å"}, "size_correction_in_the_barrier_eV": -0.01, "by_the_learned_potential_alone": {"barrier_eV": 1.87, "energies_along_the_limiting_hop_without_size_correction_eV": [0.0, 0.48, 1.49, 1.88, 1.3, 0.4, 0.0], "limiting_hop_bows_by_Å": 0.0}}, "structure": {"cell": {"a": 3.299, "b": 8.744, "c": 3.166}, "sites": [["Nb", "4c", 0, 0.1453, 0.25], ["B", "4c", 0, 0.4417, 0.25]], "relaxed_in": "r²SCAN", "starting_structure": "a measured one from the Crystallography Open Database"}, "ground_state": {"method": "r²SCAN", "program": "dft", "energy_above_hull_meV_per_atom": 0, "magnetic_order": "none"}, "notes_on_the_results": {"notes": ["On the potential's vacancy and saddle, r²SCAN found forces of 0.15 eV/Å (rms). Relaxing them in r²SCAN moved atoms by up to 0.06 Å. That took 1 step for the vacancy and 1 step for the saddle.", "No barrier is given for all three directions, since the search in the learned potential found no path in all three directions among the hops of up to 6.2 Å that it screened. It dropped 6 of those, for lying over about 5 eV halfway or for sliding to another resting place. Longer hops weren't tried.", "In the supercell the potential has 1.88 eV for the saddle that limits its own easiest path, and on the same structures, with no atom moved, a second potential, PET-OMat, has 1.64 eV.", "The search follows a limited number of forms and hops, and can miss a lower path. Of 7 candidate hops, 1 was followed to a saddle."]}, "run_times": {"this_property": ["The learned potential PET-MAD, relaxations and nudged elastic bands for a vacancy's hops (47 atoms, at least 1 path, minima and saddles relaxed again with 287 atoms): 70 s on 16 vCPUs (AMD EPYC).", "The learned potential PET-MAD, finite-difference Hessian to precondition DFT's steps, 2 runs (47 atoms): 40 to 46 s each on 4 vCPUs (AMD EPYC).", "r²SCAN single point, 5 runs (47 atoms, 5×5×5 k-mesh): 27 s to 1.8 min each on 16 vCPUs, summing to 4.3 min.", "Together these used 94 vCPU-minutes."]}}